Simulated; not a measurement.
{"formula": "AgAs3O8", "space_group": "C2/m", "property": "a calculation that gave no result", "of": {"calculation": "band gap's change with temperature"}, "method": {"name": "the non-adiabatic theory of Allen, Heine and Cardona, with r²SCAN's electrons and harmonic phonons from displaced atoms in a supercell", "program": "VASP 6.6.1, and our DFT code for the ground state and the response to a field"}, "notes": ["The remaining notes are on the crystal's structure and ground state.", "r²SCAN puts Cu's and Ag's filled d levels too high, so such a compound's gap is typically 0.8 to 1.5 eV too narrow, and can close."], "structure": {"cell": {"a": 7.931, "b": 5.252, "c": 7.601, "beta": 88.77}, "sites": [["Ag", "2a", 0, 0, 0], ["As", "2c", 0, 0, 0.5], ["As", "4i", 0.3499, 0, 0.7033], ["O", "4i", 0.2261, 0, 0.5208], ["O", "4i", 0.2708, 0, 0.9022], ["O", "8j", 0.0173, 0.2414, 0.3249]], "relaxed_in": "r²SCAN", "starting_structure": "a calculated one from the Open Quantum Materials Database"}, "ground_state": {"method": "r²SCAN", "program": "our DFT code", "energy_above_hull_meV_per_atom": 39, "magnetic_order": "none"}, "notes_on_the_results": {"notes": ["In r²SCAN it has an imaginary phonon, of 6i meV, away from Γ, so there are no harmonic vibrations to average over. So soft a mode depends on the functional and the meshes, and needn't mean that the crystal distorts. That phonon's wave vector is (1, 0, 0), in the reciprocal axes of the cell that is given."]}, "run_times": {"this_calculation": ["Our DFT code, r²SCAN single point (12 atoms, 128 k-points): 9 s on 4 vCPUs (AMD EPYC).", "Our DFT code, r²SCAN DFPT permittivity and Born charges with their ground state (12 atoms, 128 k-points, further k-points of its own for the field's response): 48 s on 16 vCPUs (AMD EPYC).", "The learned potential PET-OMAD, relaxation, and quasi-harmonic phonons in supercells (12-atom unit cell): 2.2 min on 4 vCPUs (AMD EPYC).", "The learned potential PET-MAD, relaxation, and quasi-harmonic phonons in supercells (12-atom unit cell): 3.8 min on 4 vCPUs (AMD EPYC)."]}}